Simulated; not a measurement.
{"formula": "(NH4)2SO4", "space_group": "Pna2_1", "property": "orbital make-up of the electronic states", "method": {"name": "r²SCAN+rVV10, with Löwdin's projections of the states", "program": "our DFT code", "known_error": "In our tests on 61 crystals, our DFT code and VASP agreed within 0.05 eV on a centre and 1 point on a share nine times in ten, but another choice of orbitals often changes a share by 10 to 60% of itself, and typically moves a centre by 0.1 eV, or by 0.3 for an early metal's d and 0.7 for a metal's p."}, "notes": ["Our DFT code projects the states on free atoms' orbitals, made orthogonal by Löwdin's method, and our own script averages over energy, so counts and shares are approximate.", "A shell's centre is the mean energy of the middle 80% of its filled states, over all its element's atoms, and its marks are the means around their 10% and 90% points. Its count includes its share of the bonds, so a formally empty shell has one too.", "What a shell has below the lowest energy that is counted, as in the 2s bands of N, O and F, is left out, so its count can be short.", "Energies are from the valence-band top, and states are counted down to −12 eV. A shell may have gaps between its marks, so its centre is a mean and needn't be a level. Weight in a distant band can pull a mark far out, and the centre too.", "The shares of the highest filled and the lowest empty state are means over any states that are degenerate with them. Those within 0.3 eV can differ, since a flatter band nearby can outweigh that state.", "The remaining notes are on the crystal's structure and ground state.", "In a crystal of molecules, the gap in r²SCAN+rVV10 was typically 35 to 45% narrower than by G₀W₀ in our tests."], "caution": "Some of these results are doubtful; see the notes after them.", "structure": {"cell": {"a": 7.87, "b": 10.392, "c": 5.876}, "sites": [["N", "4a", 0.0172, 0.1978, 0], ["N", "4a", 0.176, 0.3922, 0.4806], ["H", "4a", 0.0178, 0.2959, 0.0017], ["H", "4a", 0.0418, 0.1631, 0.1616], ["H", "4a", 0.0565, 0.3598, 0.4354], ["H", "4a", 0.1007, 0.8366, 0.4547], ["H", "4a", 0.1089, 0.1646, 0.8883], ["H", "4a", 0.1828, 0.4067, 0.6543], ["H", "4a", 0.1965, 0.4782, 0.3956], ["H", "4a", 0.2347, 0.8258, 0.9309], ["S", "4a", 0.242, 0.0746, 0.4866], ["O", "4a", 0.0582, 0.0895, 0.4466], ["O", "4a", 0.1615, 0.6547, 0.822], ["O", "4a", 0.2138, 0.6166, 0.2219], ["O", "4a", 0.2063, 0.4372, 0.9585]], "relaxed_in": "r²SCAN+rVV10", "starting_structure": "a measured one from the Crystallography Open Database"}, "values": {"filled_shells": {"N 2p": {"electrons_per_atom": 4.2, "centre_eV": -6.72, "lower_mark_eV": -7.4, "upper_mark_eV": -4.3}, "H 1s": {"electrons_per_atom": 0.5, "centre_eV": -6.94, "lower_mark_eV": -7.7, "upper_mark_eV": -6.0}, "S 3p": {"electrons_per_atom": 1.2, "centre_eV": -5.49, "lower_mark_eV": -7.1, "upper_mark_eV": -4.1}, "O 2p": {"electrons_per_atom": 4.9, "centre_eV": -2.31, "lower_mark_eV": -6.3, "upper_mark_eV": -0.1}}, "shares_within_0.3_eV_of_the_valence_band_top_percent": {"O 2p": 96, "N 2p": 2, "the rest": 1}, "shares_within_0.3_eV_of_the_conduction_band_bottom_percent": {"H 1s": 50, "O 2p": 2, "the rest": 47}, "shares_of_the_highest_filled_state_percent": {"O 2p": 97, "N 2p": 2, "the rest": 1}, "shares_of_the_lowest_empty_state_percent": {"H 1s": 51, "O 2p": 2, "the rest": 47}}, "ground_state": {"method": "r²SCAN+rVV10", "program": "our DFT code", "energy_above_hull_meV_per_atom": 0, "magnetic_order": "none"}, "notes_on_the_results": {"notes": ["The rest of the states lies in shells that aren't named, such as most elements' outer s, or in no orbital, as between the atoms. At the conduction-band bottom it is so large that the named shells are a poor description."]}, "run_times": {"this_property": ["Our DFT code, r²SCAN+rVV10 single point with density of states (60 atoms, 60 k-points, 420-point k-mesh for the density of states): 2.1 min on 16 vCPUs (AMD EPYC)."]}}